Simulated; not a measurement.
{"material": "amorphous C₃₅Si₃₄N₃₁ at 2.934 g/cm³", "family": "covalent amorphous films", "design": {"base": "C", "second": "Si", "second_percent": 34, "third": "N", "third_percent": 31, "fourth": null, "fourth_percent": 0, "packing": 98}, "nominal_atomic_percent": {"C": 35.0, "N": 31.0, "Si": 34.0}, "method": "One cell of this glass, which learned potentials quenched from the melt and DFT then relaxed. One cell's values scatter about the glass's. Springs hindered gas molecules from forming while it was hot, and where there is Si they also hinder any O from bonding to C or H. The density is an input. So fast a quench leaves far more dangling bonds than a real film has, and the composition may really crystallise or unmix. VASP then calculated the cells in r²SCAN+rVV10 at one k-point, without spin. A cell counts as relaxed if no force is over 0.15 eV/Å. A learned potential proposes how the ions follow a strain or a field, and directions in which it slides are pinned. That can leave one cell's modulus a fifth too high. The moduli are Voigt's averages, an upper bound. Neighbours are counted within 0.4 Å of the sum of their covalent radii but not across four-membered rings, and their means are over the atoms other than hydrogen. The mean bond length averages each kind of bond's median, and leaves out bonds to hydrogen. The formation energy is from the elements' crystals and molecules, whose runs had their own cutoff and k-meshes, with no correction. The electrons' responses are plain r²SCAN's. The spectrum is of independent electrons on a finer mesh, with the empty bands raised by HSE06's shift. The index is at 633 nm, from ε∞ in a finite field, with that spectrum's dispersion. A defect's absorption can pull a cell's index below √ε∞.", "check_against_measurements": {"summary": "Against measurements on deposited films, at their measured densities, this method's mean error, and its root-mean-square error in a change, were: Young's modulus 15% high and 31% (9 cases, and 4 with no value); index 31% high and 76% (10 cases, and 7 with no value); dielectric constant κ 4% low and 23% (13 cases, and 1 with no value). Over amorphous materials of all sorts, they were 1% high and 2% for 50 bond lengths, and 1% high and 13% for 53 coordination numbers. The index did no better than predicting no change. No formation energy or thermal conductivity was compared.", "properties": {"Young's modulus": {"bar": "missed, with an error in a change of 31%, against a bar of 22% and 143% for predicting no change", "least_change_taken_as_resolved": "37%"}, "dielectric constant κ": {"bar": "missed, with an error in a change of 23%, against a bar of 15% and 40% for predicting no change", "least_change_taken_as_resolved": "27%"}, "mean bond length": {"bar": "missed, with an error in a change of 2.7% among films, against a bar of 2% and 22% for predicting no change", "least_change_taken_as_resolved": "4%"}, "mean coordination number": {"bar": "missed, with an error in a change of 13% (15% among films), against a bar of 10% and 69% for predicting no change", "least_change_taken_as_resolved": "17%"}}, "failed": {"refractive index": "an error in a change of 76%, against a bar of 3.5% and 18% for predicting no change"}}, "atoms_in_the_cell": {"C": 34, "N": 30, "Si": 33}, "density_g_per_cm3": 2.934, "youngs_modulus_gpa": 294.661, "mean_coordination": 3.464, "mean_bond_length_angstrom": 1.719, "formation_energy_ev_per_atom": -0.38, "pressure_gpa": -1.136, "bulk_modulus_gpa": 187.143, "shear_modulus_gpa": 119.047, "failures": [], "structure_from_the_learned_potential": {"cubic_cell_side_angstrom": 9.978, "positions_angstrom": {"C": [[5.141, 0.273, 2.684], [0.546, 6.807, 6.726], [9.393, 6.048, 4.52], [0.547, 6.552, 5.255], [0.803, 5.707, 2.52], [0.497, 9.506, 3.469], [9.493, 9.07, 2.694], [0.339, 9.167, 7.156], [5.756, 7.467, 1.275], [2.741, 7.072, 2.361], [3.234, 8.296, 2.632], [7.966, 8.846, 2.773], [9.306, 1.341, 6.77], [2.732, 8.314, 6.486], [5.377, 6.109, 1.409], [7.856, 6.613, 6.478], [6.326, 5.102, 1.774], [7.904, 9.355, 6.647], [9.608, 5.494, 3.19], [4.292, 0.247, 5.928], [1.675, 9.956, 3.903], [1.613, 6.937, 4.507], [2.907, 8.94, 3.952], [1.374, 8.055, 7.263], [9.054, 8.656, 7.0], [2.767, 7.762, 4.984], [1.692, 6.568, 3.154], [0.457, 0.559, 7.139], [9.063, 7.22, 7.241], [7.372, 5.621, 2.514], [3.172, 9.742, 6.597], [8.02, 0.77, 6.526], [8.535, 4.768, 2.459], [8.118, 6.427, 5.009]], "N": [[4.595, 6.057, 6.488], [3.328, 6.715, 8.898], [5.304, 1.456, 8.391], [9.526, 4.259, 7.131], [6.907, 9.919, 0.119], [2.309, 4.354, 7.839], [7.41, 2.819, 9.747], [6.897, 1.537, 6.104], [5.942, 3.185, 3.941], [2.818, 4.696, 0.757], [4.286, 3.206, 6.114], [4.9, 4.227, 8.703], [0.487, 2.387, 2.843], [9.59, 0.872, 0.501], [5.524, 8.386, 7.831], [8.65, 3.113, 4.759], [4.156, 9.544, 0.036], [8.794, 7.981, 0.267], [0.189, 3.585, 0.395], [8.046, 5.362, 9.121], [1.442, 2.874, 5.472], [5.027, 2.615, 1.129], [1.489, 8.797, 0.172], [4.035, 5.194, 3.773], [7.624, 1.981, 2.251], [6.728, 4.075, 6.627], [2.379, 1.396, 1.082], [5.687, 7.855, 4.679], [0.705, 6.101, 9.347], [3.284, 2.462, 3.448]], "Si": [[7.904, 1.314, 0.526], [7.299, 8.414, 1.048], [3.897, 1.638, 2.025], [9.771, 2.937, 6.048], [1.8, 7.521, 9.053], [7.232, 7.209, 3.62], [6.587, 8.08, 6.452], [5.145, 4.516, 7.008], [6.946, 0.462, 3.295], [4.11, 7.398, 7.535], [5.631, 2.811, 9.468], [0.85, 5.221, 7.672], [2.566, 0.184, 9.83], [5.529, 9.783, 9.005], [1.722, 1.905, 3.998], [3.392, 4.964, 9.123], [3.728, 5.636, 1.967], [2.591, 2.978, 6.794], [4.667, 9.486, 4.306], [4.293, 6.587, 4.826], [4.301, 3.56, 4.286], [7.055, 3.025, 5.265], [8.45, 4.152, 0.341], [5.268, 1.529, 6.671], [0.749, 2.062, 1.158], [9.938, 9.145, 0.869], [7.957, 4.986, 7.369], [1.118, 4.991, 0.831], [2.201, 0.934, 7.683], [4.597, 8.852, 1.578], [6.237, 3.261, 2.2], [8.898, 3.004, 3.098], [9.004, 6.779, 9.109]]}}, "structure_relaxed_by_dft": {"cubic_cell_side_angstrom": 9.978, "positions_angstrom": {"C": [[5.158, 0.294, 2.78], [0.503, 6.815, 6.683], [9.319, 6.074, 4.432], [0.495, 6.547, 5.204], [0.825, 5.686, 2.495], [0.52, 9.51, 3.468], [9.531, 9.088, 2.681], [0.325, 9.172, 7.16], [5.868, 7.433, 1.611], [2.73, 7.097, 2.349], [3.25, 8.304, 2.682], [8.028, 8.842, 2.723], [9.298, 1.361, 6.829], [2.689, 8.317, 6.484], [5.362, 6.053, 1.266], [7.815, 6.644, 6.401], [6.304, 5.059, 1.708], [7.889, 9.374, 6.649], [9.611, 5.465, 3.113], [4.212, 0.322, 5.968], [1.689, 9.968, 3.925], [1.585, 6.929, 4.492], [2.881, 8.932, 3.997], [1.339, 8.041, 7.234], [9.039, 8.673, 6.985], [2.718, 7.757, 5.003], [1.697, 6.568, 3.126], [0.455, 0.568, 7.197], [9.04, 7.224, 7.176], [7.415, 5.563, 2.34], [3.14, 9.742, 6.632], [8.006, 0.795, 6.592], [8.592, 4.699, 2.298], [8.024, 6.416, 4.888]], "N": [[4.571, 6.056, 6.531], [3.302, 6.723, 8.882], [5.27, 1.443, 8.457], [9.514, 4.293, 7.089], [6.915, 9.92, 0.129], [2.308, 4.374, 7.837], [7.424, 2.823, 9.764], [6.876, 1.577, 6.216], [5.927, 3.166, 3.938], [2.832, 4.686, 0.751], [4.274, 3.224, 6.121], [4.906, 4.2, 8.687], [0.509, 2.393, 2.818], [9.594, 0.872, 0.503], [5.53, 8.404, 7.864], [8.644, 3.086, 4.741], [4.201, 9.441, 0.098], [8.81, 8.003, 0.202], [0.257, 3.537, 0.317], [8.05, 5.351, 9.077], [1.437, 2.862, 5.485], [5.039, 2.578, 1.146], [1.504, 8.793, 0.148], [4.072, 5.24, 3.824], [7.641, 1.971, 2.247], [6.713, 4.102, 6.566], [2.414, 1.361, 1.122], [5.525, 7.975, 4.909], [0.691, 6.09, 9.329], [3.283, 2.501, 3.464]], "Si": [[7.908, 1.31, 0.556], [7.34, 8.413, 1.049], [3.934, 1.62, 2.087], [9.754, 2.946, 6.046], [1.778, 7.506, 9.035], [7.211, 7.148, 3.305], [6.56, 8.102, 6.421], [5.146, 4.524, 7.005], [7.027, 0.424, 3.411], [4.127, 7.411, 7.55], [5.638, 2.813, 9.502], [0.847, 5.238, 7.647], [2.635, 0.137, 9.9], [5.539, 9.762, 9.048], [1.727, 1.915, 3.986], [3.433, 4.988, 9.143], [3.754, 5.679, 1.934], [2.591, 2.996, 6.804], [4.637, 9.492, 4.39], [4.289, 6.634, 4.878], [4.301, 3.603, 4.292], [7.041, 2.994, 5.245], [8.514, 4.138, 0.298], [5.239, 1.551, 6.741], [0.781, 2.046, 1.138], [9.955, 9.15, 0.851], [7.935, 5.025, 7.306], [1.137, 4.961, 0.815], [2.204, 0.94, 7.76], [4.661, 8.842, 1.706], [6.256, 3.245, 2.207], [8.911, 2.991, 3.073], [8.986, 6.782, 9.064]]}}, "run_times": ["melt and quenches on learned NEPs in LAMMPS, and an anneal on PET-MAD-S 1.6, 6 runs (97 to 103 atoms): 3,678 to 5,782 s each on 4 vCPUs (AMD EPYC).", "r²SCAN+rVV10 relaxation in VASP, 5 runs (97 to 103 atoms): 278 to 6,957 s each on 16 vCPUs (AMD EPYC, Intel Xeon).", "r²SCAN response to a field in VASP, 3 runs (97 to 103 atoms): 747 to 3,197 s each on 16 vCPUs (AMD EPYC, Intel Xeon).", "r²SCAN+rVV10 force constants in VASP, 3 runs (97 to 103 atoms): 873 to 1,123 s each on 16 vCPUs (AMD EPYC).", "r²SCAN+rVV10 elastic constants in VASP, 5 runs (97 to 103 atoms): 711 to 1,018 s each on 16 vCPUs (AMD EPYC, Intel Xeon).", "HSE06 levels in VASP, 3 runs (97 to 103 atoms): 72 to 930 s each on 16 vCPUs (AMD EPYC, Intel Xeon).", "r²SCAN optical spectrum in VASP, 3 runs (97 to 103 atoms): 380 to 547 s each on 16 vCPUs (AMD EPYC, Intel Xeon)."]}